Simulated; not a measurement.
{"formula": "Ba2PtSn3", "space_group": "Pmm2", "property": "electric field gradients and quadrupole couplings", "method": {"name": "r²SCAN", "program": "dft", "known_error": "These runs use's own PAW data, which differ from the ground state's."}, "notes": ["The gradients are for atoms at rest. Vzz is the tensor's principal value of largest size. A coupling is the size of eQVzz/h, for the isotope's tabulated quadrupole moment Q (Stone, IAEA, INDC(NDS)-0833, 2021). A site's number counts its element's sites in the structure's order.", "Spin–orbit coupling is left out, which can move the gradients at and beside Pt and Sn. In our tests it moved some heavy elements' by next to nothing, and Bi's in Bi₂Se₃ by over half.", "We haven't compared a gradient at Pt with measurement, so the known error doesn't cover it."], "structure": {"cell": {"a": 4.703, "b": 5.1, "c": 8.296}, "sites": [["Ba", "1a", 0, 0, 0], ["Ba", "1c", 0.5, 0, 0.4732], ["Pt", "1b", 0, 0.5, 0.3078], ["Sn", "1b", 0, 0.5, 0.6246], ["Sn", "1d", 0.5, 0.5, 0.1685], ["Sn", "1d", 0.5, 0.5, 0.8227]], "relaxed_in": "r²SCAN", "starting_structure": "a calculated one from the Alexandria database"}, "values": {"sites": {"Ba1": {"Vzz_1e21_V_per_m2": -2.42, "asymmetry": 0.5, "isotope": "137Ba", "quadrupole_coupling_size_MHz": 13.8, "highest_NQR_line_MHz": 7.18}, "Ba2": {"Vzz_1e21_V_per_m2": -3.37, "asymmetry": 0.79, "isotope": "137Ba", "quadrupole_coupling_size_MHz": 19.2, "highest_NQR_line_MHz": 10.6}, "Pt": {"Vzz_1e21_V_per_m2": 19.5, "asymmetry": 0.06, "Vzz_axis": "along b"}, "Sn1": {"Vzz_1e21_V_per_m2": 12.6, "asymmetry": 0.29}, "Sn2": {"Vzz_1e21_V_per_m2": 15.9, "asymmetry": 0.58}, "Sn3": {"Vzz_1e21_V_per_m2": -10.3, "asymmetry": 0.37}}}, "ground_state": {"method": "r²SCAN", "program": "dft", "energy_above_hull_meV_per_atom": 34, "magnetic_order": "none"}, "notes_on_the_results": {"notes": ["By Löwdin's projections in the DFT code, Pt's d orbitals hold 9.15 electrons, and dxy + dx²−y² − (dxz + dyz)/2 − dz² is −0.13, with z along the axis of Vzz. These counts move charge from anions to cations, so they compare only between sites with like neighbours, and to about 0.03 electron. A positive imbalance makes Vzz more positive, but uneven p orbitals, which aren't counted, often outweigh it.", "The gradient at Pt is what is left of large parts that cancel.", "At Ba1, Ba2, Sn1, Sn2 and Sn3, a coarser mesh of k-points may change the gradient by up to a quarter, or by 0.04 × 10²¹ V/m² where it is small."]}, "run_times": {"this_property": ["r²SCAN single point with electric field gradients (6 atoms, 2,002 k-points): 3.8 min on 4 vCPUs (Intel Xeon).", "r²SCAN single point with electric field gradients on a coarser k-mesh as a check (6 atoms, 972 k-points): 1.7 min on 4 vCPUs (Intel Xeon).", "r²SCAN single point (6 atoms, 450 k-points): 35 s on 4 vCPUs (AMD EPYC).", "Together these used 24 vCPU-minutes."]}}